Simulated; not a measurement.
{"formula": "TaSbO5", "space_group": "C2/c", "property": "infrared spectrum", "method": {"name": "r²SCAN, from the harmonic vibrations at Γ and the Born charges", "program": "dft", "known_error": "In our tests of r²SCAN on 200 measured infrared and Raman lines of 41 crystals, half of the frequencies were within 1.6% and nine in ten within 7%, soft ones worst, but no intensity was compared with a measurement."}, "notes": ["By symmetry, the optical modes are 8Ag + 10Bg, seen in Raman spectra alone; and 10Au + 11Bu, seen in infrared spectra alone.", "Only a few kinds of bond are examined in naming a mode's motion, so it may also stretch others.", "The lines are at their harmonic, transverse frequencies. Stability away from Γ wasn't calculated. Intensities are areas, averaged over directions and for a mole of the formula as it's written. A relative one has the largest as 100, and is null where symmetry forbids the line. Brackets give the direction of the field that is absorbed. Only the main shares of the kinetic energy are given.", "The values leave out spin–orbit coupling.", "The remaining notes are on the crystal's structure and ground state.", "In a wide-gap oxide of Ti, V, Nb, Ta, Mo or W, the gap in r²SCAN is typically 0 to 15% below the measured edge of absorption, by our tests."], "caution": "The crystal's structure or ground state is in some doubt; see the notes after the results.", "structure": {"cell": {"a": 8.423, "b": 6.19, "c": 7.207, "beta": 115}, "sites": [["Ta", "4e", 0, 0.4673, 0.25], ["Sb", "4a", 0, 0, 0], ["O", "4e", 0, 0.1252, 0.25], ["O", "8f", 0.0129, 0.313, 0.9568], ["O", "8f", 0.2483, 0.4683, 0.3666]], "relaxed_in": "r²SCAN", "starting_structure": "a calculated one from the Alexandria database"}, "values": {"infrared_active_lines": 21, "strongest_line_cm-1": 748, "its_intensity_km_per_mol": 2756, "total_intensity_km_per_mol": 8823, "highest_polar_longitudinal_frequency_cm-1": 985, "lines": [{"frequency_cm-1": 102, "symmetry": "Bg", "relative_intensity": null, "raman_active": true, "kinetic_energy": "O 98%"}, {"frequency_cm-1": 112, "symmetry": "Bu (⊥ b)", "relative_intensity": 14, "raman_active": false, "kinetic_energy": "Ta 49%, Sb 28%, O 24%"}, {"frequency_cm-1": 130, "symmetry": "Ag", "relative_intensity": null, "raman_active": true, "kinetic_energy": "Ta 91%"}, {"frequency_cm-1": 134, "symmetry": "Bg", "relative_intensity": null, "raman_active": true, "kinetic_energy": "Ta 69%, O 31%"}, {"frequency_cm-1": 157, "symmetry": "Bg", "relative_intensity": null, "raman_active": true, "kinetic_energy": "O 81%, Ta 19%"}, {"frequency_cm-1": 167, "symmetry": "Bu (⊥ b)", "relative_intensity": 1, "raman_active": false, "kinetic_energy": "Sb 52%, O 46%"}, {"frequency_cm-1": 185, "symmetry": "Au (∥ b)", "relative_intensity": 0, "raman_active": false, "kinetic_energy": "O 85%"}, {"frequency_cm-1": 190, "symmetry": "Ag", "relative_intensity": null, "raman_active": true, "kinetic_energy": "O 95%"}, {"frequency_cm-1": 219, "symmetry": "Bu (⊥ b)", "relative_intensity": 12, "raman_active": false, "kinetic_energy": "O 71%, Sb 26%"}, {"frequency_cm-1": 230, "symmetry": "Bg", "relative_intensity": null, "raman_active": true, "kinetic_energy": "Ta 85%, O 15%"}, {"frequency_cm-1": 241, "symmetry": "Au (∥ b)", "relative_intensity": 10, "raman_active": false, "kinetic_energy": "Sb 57%, O 37%"}, {"frequency_cm-1": 256, "symmetry": "Bu (⊥ b)", "relative_intensity": 14, "raman_active": false, "kinetic_energy": "O 79%, Sb 19%"}, {"frequency_cm-1": 262, "symmetry": "Au (∥ b)", "relative_intensity": 15, "raman_active": false, "kinetic_energy": "O 43%, Sb 33%, Ta 24%"}, {"frequency_cm-1": 284, "symmetry": "Bu (⊥ b)", "relative_intensity": 38, "raman_active": false, "kinetic_energy": "O 85%"}, {"frequency_cm-1": 294, "symmetry": "Au (∥ b)", "relative_intensity": 2, "raman_active": false, "kinetic_energy": "Sb 76%, O 15%"}, {"frequency_cm-1": 298, "symmetry": "Ag", "relative_intensity": null, "raman_active": true, "kinetic_energy": "O 100%"}, {"frequency_cm-1": 305, "symmetry": "Au (∥ b)", "relative_intensity": 0, "raman_active": false, "kinetic_energy": "O 72%, Sb 21%"}, {"frequency_cm-1": 323, "symmetry": "Bu (⊥ b)", "relative_intensity": 11, "raman_active": false, "kinetic_energy": "Sb 52%, O 32%, Ta 17%"}, {"frequency_cm-1": 339, "symmetry": "Bg", "relative_intensity": null, "raman_active": true, "kinetic_energy": "O 83%, Ta 17%"}, {"frequency_cm-1": 347, "symmetry": "Bu (⊥ b)", "relative_intensity": 4, "raman_active": false, "kinetic_energy": "Sb 43%, O 42%"}, {"frequency_cm-1": 348, "symmetry": "Au (∥ b)", "relative_intensity": 3, "raman_active": false, "kinetic_energy": "O 58%, Sb 37%"}, {"frequency_cm-1": 367, "symmetry": "Ag", "relative_intensity": null, "raman_active": true, "kinetic_energy": "O 100%"}, {"frequency_cm-1": 373, "symmetry": "Bu (⊥ b)", "relative_intensity": 3, "raman_active": false, "kinetic_energy": "O 93%"}, {"frequency_cm-1": 388, "symmetry": "Bg", "relative_intensity": null, "raman_active": true, "kinetic_energy": "O 95%"}, {"frequency_cm-1": 405, "symmetry": "Ag", "relative_intensity": null, "raman_active": true, "kinetic_energy": "O 96%"}, {"frequency_cm-1": 439, "symmetry": "Bg", "relative_intensity": null, "raman_active": true, "kinetic_energy": "O 100%"}, {"frequency_cm-1": 450, "symmetry": "Au (∥ b)", "relative_intensity": 0, "raman_active": false, "kinetic_energy": "O 88%"}, {"frequency_cm-1": 512, "symmetry": "Au (∥ b)", "relative_intensity": 40, "raman_active": false, "kinetic_energy": "O 86%", "motion": "stretches Ta–O and Sb–O"}, {"frequency_cm-1": 527, "symmetry": "Ag", "relative_intensity": null, "raman_active": true, "kinetic_energy": "O 100%", "motion": "stretches Ta–O"}, {"frequency_cm-1": 645, "symmetry": "Bu (⊥ b)", "relative_intensity": 31, "raman_active": false, "kinetic_energy": "O 96%", "motion": "stretches Sb–O and Ta–O"}, {"frequency_cm-1": 668, "symmetry": "Bg", "relative_intensity": null, "raman_active": true, "kinetic_energy": "O 98%", "motion": "stretches Sb–O and Ta–O"}, {"frequency_cm-1": 694, "symmetry": "Bg", "relative_intensity": null, "raman_active": true, "kinetic_energy": "O 100%", "motion": "stretches Sb–O"}, {"frequency_cm-1": 708, "symmetry": "Ag", "relative_intensity": null, "raman_active": true, "kinetic_energy": "O 100%", "motion": "stretches Sb–O and Ta–O"}, {"frequency_cm-1": 720, "symmetry": "Au (∥ b)", "relative_intensity": 16, "raman_active": false, "kinetic_energy": "O 98%", "motion": "stretches Ta–O and Sb–O"}, {"frequency_cm-1": 748, "symmetry": "Bu (⊥ b)", "relative_intensity": 100, "raman_active": false, "kinetic_energy": "O 96%", "motion": "stretches Sb–O and Ta–O"}, {"frequency_cm-1": 825, "symmetry": "Bu (⊥ b)", "relative_intensity": 3, "raman_active": false, "kinetic_energy": "O 95%", "motion": "stretches Sb–O"}, {"frequency_cm-1": 907, "symmetry": "Bg", "relative_intensity": null, "raman_active": true, "kinetic_energy": "O 98%", "motion": "stretches Sb–O"}, {"frequency_cm-1": 920, "symmetry": "Au (∥ b)", "relative_intensity": 3, "raman_active": false, "kinetic_energy": "O 97%", "motion": "stretches Sb–O and Ta–O"}, {"frequency_cm-1": 932, "symmetry": "Ag", "relative_intensity": null, "raman_active": true, "kinetic_energy": "O 100%", "motion": "stretches Ta–O and Sb–O"}]}, "ground_state": {"method": "r²SCAN", "program": "dft", "energy_above_hull_meV_per_atom": 13, "magnetic_order": "none"}, "notes_on_the_results": {"notes": ["The Born charges, as means over directions and each element's atoms, are 6.51 for Ta, 5.88 for Sb and −2.48 for O. A line's dipole needn't follow from the mean Born charges, since their principal values run from −5.06 to −1.26 for O.", "The remaining notes are on the crystal's structure and ground state.", "The crystal lies 13 meV per atom above another structure of this formula, one from our own calculations in space group Cc."]}, "run_times": {"this_property": ["r²SCAN DFPT Γ-point phonons, permittivity and Born charges with their ground state (14 atoms, 60 k-points, further k-points of its own for the field's response): 25 s on 16 vCPUs (AMD EPYC)."]}}